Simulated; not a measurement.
{"formula": "K2BaNpTe4", "space_group": "P2/m", "property": "electric field gradients and quadrupole couplings", "method": {"name": "r²SCAN+rVV10", "program": "dft", "known_error": "In our tests on 74 crystals, none a known magnet or with a U, 83 quadrupole couplings lay typically 10% from the measured ones, but small ones can be far off, and in four salts with nearly degenerate d orbitals Fe's Mössbauer splittings were mostly 1.6 to 3 times too large."}, "notes": ["The gradients are for atoms at rest. Vzz is the tensor's principal value of largest size. A coupling is the size of eQVzz/h, for the isotope's tabulated quadrupole moment Q (Stone, IAEA, INDC(NDS)-0833, 2021). A site's number counts its element's sites in the structure's order.", "Spin–orbit coupling is left out, which can move the gradients at and beside Np and Te. In our tests it moved some heavy elements' by next to nothing, and Bi's in Bi₂Se₃ by over half.", "The gradients are those of the magnetic state, whose order, uneven filling of the orbitals or slight distortion can give a site a gradient or an asymmetry that the structure's symmetry forbids. Where it makes a site's atoms differ, the largest is given. An NQR line leaves out the hyperfine field of that order, which would split it.", "The remaining notes are on the crystal's structure and ground state.", "A partly filled 5f shell has several states in r²SCAN, and a calculation can end in one that is up to 0.1 eV per atom above the lowest, with another gap and another ranking of the magnetic orders.", "The ground state's moments on neptunium are the spins alone, without the orbital moments that spin–orbit coupling brings. The real moments on neptunium, and their order, may be quite different, or they may vanish.", "r²SCAN+rVV10 can choose the wrong magnetic order, or give one to a crystal that really has none."], "caution": "Some of these results are doubtful; see the notes after them.", "structure": {"cell": {"a": 8.407, "b": 4.682, "c": 8.406, "beta": 108.12}, "sites": [["K", "1a", 0, 0, 0], ["K", "1e", 0.5, 0.5, 0], ["Ba", "1f", 0, 0.5, 0.5], ["Np", "1g", 0.5, 0, 0.5], ["Te", "2m", 0.2749, 0, 0.722], ["Te", "2n", 0.2866, 0.5, 0.2876]], "relaxed_in": "r²SCAN+rVV10", "starting_structure": "a calculated one from the Alexandria database"}, "values": {"sites": {"K1": {"Vzz_1e21_V_per_m2": -0.53, "asymmetry": 0.6, "Vzz_axis": "at 40° to its shortest bond (to Te)", "isotope": "39K", "quadrupole_coupling_size_MHz": 0.772, "highest_NQR_line_MHz": 0.409}, "K2": {"Vzz_1e21_V_per_m2": -0.74, "asymmetry": 0.93, "Vzz_axis": "at 48° to its shortest bond (to Te)", "isotope": "39K", "quadrupole_coupling_size_MHz": 1.08, "highest_NQR_line_MHz": 0.614}, "Ba": {"Vzz_1e21_V_per_m2": -4.5, "asymmetry": 1.0, "isotope": "137Ba", "quadrupole_coupling_size_MHz": 25.7, "highest_NQR_line_MHz": 14.8}, "Np": {"Vzz_1e21_V_per_m2": null}, "Te1": {"Vzz_1e21_V_per_m2": 8.94, "asymmetry": 0.55}, "Te2": {"Vzz_1e21_V_per_m2": -10.3, "asymmetry": 0.09}}}, "ground_state": {"method": "r²SCAN+rVV10", "program": "dft", "energy_above_hull_meV_per_atom": 65, "magnetic_order": "antiferromagnetic"}, "notes_on_the_results": {"notes": ["In 10²¹ V/m², Vzz comes out as −14.4 (asymmetry 0.13) at Np. That isn't given as a value, since the f shell may be partly filled, and this calculation can't be relied on for which of its orbitals are filled.", "Where the asymmetry is near 1, Vzz's sign and axis say little.", "The remaining notes are on the crystal's structure and ground state.", "In r²SCAN+rVV10, a gap as narrow as this crystal's is often half the real one, or less."]}, "run_times": {"this_property": ["r²SCAN+rVV10 single point with electric field gradients (16 atoms, 70 k-points, spin-polarised): 79 s on 16 vCPUs (AMD EPYC)."]}}